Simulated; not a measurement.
{"formula": "RbSiH3", "space_group": "P2_1/m", "property": "relaxed structure and formation energy", "method": {"name": "r²SCAN", "program": "dft", "known_error": "On compounds other than oxides and halides in our tests, it missed measured formation enthalpies by 0.06 eV per atom and volumes by 1.6% on average. Its competing phases and elements may have used one too. Put on one zero, their energies agreed within 0.13 meV per atom in nine of ten, but about one magnetic run in fifty ended in another state."}, "notes": ["A learned potential took the relaxation's first steps, and DFT finished it. No distortion of lower symmetry was looked for, except any that an order of spins or orbitals brings, so the crystal may be unstable against one.", "The hull is built from a list of measured and predicted phases of these elements, in the same method. Most of those were relaxed by a learned potential and then loosely by DFT, which in a few left the potential's cell as it was.", "The formation energy leaves out zero-point energy, which matters with so much hydrogen.", "A label such as H1 counts that element's sites, in the structure's order.", "The formation energy is relative to bcc Rb, diamond Si and H₂ molecules.", "The gap in r²SCAN is typically 20 to 30% too narrow, by our tests."], "structure": {"cell": {"a": 4.946, "b": 5.512, "c": 7.106, "beta": 109.05}, "sites": [["Rb", "2e", 0.1119, 0.25, 0.2481], ["Si", "2e", 0.4293, 0.25, 0.8165], ["H", "2e", 0.131, 0.25, 0.838], ["H", "4f", 0.3535, 0.0463, 0.6589]], "relaxed_in": "r²SCAN", "before_relaxation": {"source": "a calculated one from the Open Quantum Materials Database", "space_group": "P2_1/m", "cell": {"a": 4.859, "b": 5.356, "c": 6.902, "beta": 108.33}, "sites": [["Rb", "2e", 0.1078, 0.25, 0.2515], ["Si", "2e", 0.4348, 0.25, 0.8213], ["H", "2e", 0.1248, 0.25, 0.8378], ["H", "4f", 0.3605, 0.04, 0.6564]]}}, "values": {"formation_energy_eV_per_atom": -0.19, "energy_above_hull_meV_per_atom": 42, "cohesive_energy_eV_per_atom": 2.67, "band_gap_eV": 2.29, "gap_is_direct": false, "least_direct_gap_eV": 2.56, "density_g_per_cm3": 2.11, "volume_Å3_per_atom": 18.31, "magnetic_order": "none", "dimensions_of_bonding": 3, "is_polar": false, "nearest_neighbours_Å": {"Si–H": 1.53, "Rb–H": 2.95}, "neighbours": {"Rb": "9 H (1 at 2.95, 6 at 2.99 and 2 at 3.07 Å)", "Si": "3 H (1 at 1.53 and 2 at 1.54 Å) [SiH₃, with angles of 93°]", "H1": "1 Si at 1.53 Å and 3 Rb (1 at 2.95 and 2 at 2.99 Å)", "H2": "1 Si at 1.54 Å and 3 Rb (2 at 2.99 and 1 at 3.07 Å)"}, "shortest_distances_of_other_pairs_Å": {"Rb–Si": 3.69, "Si–Si": 3.7}, "lowest_mixture_of_other_formulas": [{"formula": "Rb2SiH6", "space_group": "Fm-3m", "share_of_atoms": 0.9, "formation_energy_eV_per_atom": -0.258, "structure_is_from": "our own calculations"}, {"formula": "Si", "share_of_atoms": 0.1}], "energy_above_that_mixture_meV_per_atom": 42}, "notes_on_the_results": {"notes": ["Another structure of this formula, one built by analogy with a form of KSiH₃, in space group Pnma, lies 2 meV per atom below the crystal, which counts as a tie, and has nearly the same volume.", "No moments survive from a start with parallel spins.", "The band gap is indirect, from Γ to the zone-boundary point k = (0, 0, 0.5). The least direct gap lies at a point near k = (0.04, 0, −0.41). Here k is in the reciprocal axes of the conventional cell."]}, "run_times": {"relaxation_and_ground_state": ["r²SCAN single point (10 atoms, 48 k-points, spin-polarised): 10 s on 4 vCPUs (AMD EPYC).", "r²SCAN relaxation (10 atoms, 48 k-points, 9 steps): 17 s on 4 vCPUs (AMD EPYC).", "r²SCAN relaxation (10 atoms, 200 k-points, 2 steps): 5 s on 16 vCPUs (AMD EPYC).", "r²SCAN single point with band energies (10 atoms, 48 k-points, bands at 121 k-points): 8 s on 16 vCPUs (AMD EPYC).", "r²SCAN single point with band energies, 2 runs (10 atoms, 48 k-points): 7 s (bands at 30 k-points) and 7 s (bands at 19 k-points) on 4 vCPUs (AMD EPYC).", "Together these used 6.2 vCPU-minutes."]}}